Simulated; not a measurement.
{"formula": "Sc6Zn5", "space_group": "Immm", "property": "relaxed structure and formation energy", "method": {"name": "r²SCAN", "program": "dft", "known_error": "On alloys and other crystals with few anions or none in our tests, it missed measured formation enthalpies by 0.05 eV per atom and volumes by 1.5% on average. Its competing phases and elements may have used any of our builds. Put on one zero, their energies agreed within 0.13 meV per atom in nine of ten, but about one magnetic run in fifty ended in another state."}, "notes": ["A learned potential took the relaxation's first steps, and DFT finished it. No distortion of lower symmetry was looked for, except any that an order of spins or orbitals brings, so the crystal may be unstable against one.", "The hull is built from a list of measured and predicted phases of these elements, in the same method. Most of those were relaxed by a learned potential and then loosely by DFT, which in a few left the potential's cell as it was.", "In our tests the cohesive energies of 22 transition metals missed by 0.4 eV per atom on average, and a compound carries its elements' errors in proportion.", "The states at the Fermi level are averaged over about 0.1 eV.", "A label such as Sc1 counts that element's sites, in the structure's order.", "The formation energy is relative to hcp Sc (ferromagnetic in r²SCAN, unlike the real metal; the moments lower that metal by about 40 meV per Sc atom) and hcp Zn.", "Our list of phases has no other structure of this formula, so none was compared."], "structure": {"cell": {"a": 4.608, "b": 6.761, "c": 13.848}, "sites": [["Sc", "4g", 0, 0.2593, 0], ["Sc", "8l", 0, 0.2426, 0.3396], ["Zn", "2b", 0, 0.5, 0.5], ["Zn", "4i", 0, 0, 0.1698], ["Zn", "4j", 0.5, 0, 0.3245]], "relaxed_in": "r²SCAN", "before_relaxation": {"source": "a calculated one from the Alexandria database", "space_group": "Immm", "cell": {"a": 4.645, "b": 6.788, "c": 13.906}, "sites": [["Sc", "4g", 0, 0.2601, 0], ["Sc", "8l", 0, 0.2418, 0.3398], ["Zn", "2b", 0, 0.5, 0.5], ["Zn", "4i", 0, 0, 0.1691], ["Zn", "4j", 0.5, 0, 0.3243]]}}, "values": {"formation_energy_eV_per_atom": -0.285, "energy_above_hull_meV_per_atom": 92, "cohesive_energy_eV_per_atom": 3.15, "band_gap_eV": 0.0, "states_at_fermi_level_per_eV_per_atom": 0.88, "unenhanced_sommerfeld_coefficient_mJ_per_K2_per_mol_of_atoms": 2.07, "density_g_per_cm3": 4.59, "volume_Å3_per_atom": 19.61, "magnetic_order": "none", "dimensions_of_bonding": 3, "is_polar": false, "nearest_neighbours_Å": {"Sc–Zn": 2.82}, "neighbours": {"Sc1": "6 Zn (2 at 2.90, 2 at 2.92 and 2 at 2.93 Å) and 6 Sc (4 at 3.20, 1 at 3.25 and 1 at 3.51 Å)", "Sc2": "7 Zn at 2.82 to 2.89 Å and 6 Sc at 3.20 to 3.48 Å", "Zn1": "8 Sc (4 at 2.82 and 4 at 2.90 Å) and 4 Zn at 3.29 Å", "Zn2": "8 Sc (2 at 2.87, 4 at 2.89 and 2 at 2.93 Å) and 6 Zn (2 at 3.15, 2 at 3.29 and 2 at 3.38 Å)", "Zn3": "8 Sc (4 at 2.84, 2 at 2.86 and 2 at 2.92 Å) and 2 Zn at 3.15 Å"}, "lowest_mixture_of_other_formulas": [{"formula": "ScZn", "space_group": "Pm-3m", "share_of_atoms": 0.727, "formation_energy_eV_per_atom": -0.407, "structure_is_from": "the Materials Project"}, {"formula": "Sc2Zn", "space_group": "Pnma", "share_of_atoms": 0.273, "formation_energy_eV_per_atom": -0.295, "structure_is_from": "OQMD"}], "energy_above_that_mixture_meV_per_atom": 92}, "notes_on_the_results": {"notes": ["No lower state came from starting with parallel or opposed spins."]}, "run_times": {"relaxation_and_ground_state": ["The learned potential PET-MAD, first guess at the structure, which DFT may not use (11 atoms): 9 s on 4 vCPUs (AMD EPYC).", "r²SCAN single point, 12 runs (11 atoms): from 9 s (144 k-points, light settings) to 28 s (144 k-points, spin-polarised, light settings) on 4 vCPUs (AMD EPYC), summing to 3.9 min.", "r²SCAN single point, 4 runs (22 atoms, 72 k-points, spin-polarised, light settings): 8 to 14 s each on 16 vCPUs (AMD EPYC), summing to 44 s.", "r²SCAN relaxation (11 atoms, 200 k-points, 6 steps): 12 s on 16 vCPUs (AMD EPYC).", "r²SCAN single point with band energies (11 atoms, 192 k-points, bands at 175 k-points): 13 s on 16 vCPUs (AMD EPYC).", "Together these used 35 vCPU-minutes."]}}